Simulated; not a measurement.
{"formula": "SrAcAlS4", "space_group": "P2_1/m", "property": "effective masses", "method": {"name": "r²SCAN+rVV10 without spin–orbit coupling or phonons, as the bare bands' conductivity masses, averaged over each edge's carriers at 300 K", "program": "The DFT code and BoltzTraP2 26.3.1", "known_error": "In our tests against HSE06 with spin–orbit coupling, r²SCAN's mean masses were 8% off for the electrons of 12 semiconductors and 13% off for the holes of nine, which were mostly too light."}, "notes": ["A carrier's mass is the harmonic mean over directions.", "The distance to the next band is the least at one k-point, among the states within 0.1 eV of the edge.", "Coordinates of k are in the reciprocal axes of the conventional cell.", "The remaining notes are on the crystal's structure and ground state.", "The gap in r²SCAN+rVV10 is typically 20 to 30% too narrow, by our tests."], "structure": {"cell": {"a": 6.717, "b": 6.659, "c": 8.267, "beta": 107.85}, "sites": [["Sr", "2e", 0.23, 0.25, 0.4316], ["Al", "2e", 0.7257, 0.25, 0.7961], ["Ac", "2e", 0.2783, 0.25, 0.9468], ["S", "2e", 0.9023, 0.25, 0.0762], ["S", "2e", 0.9259, 0.25, 0.6268], ["S", "4f", 0.4993, 0.005, 0.2578]], "relaxed_in": "r²SCAN+rVV10", "starting_structure": "a calculated one from the Alexandria database"}, "values": {"electron_mass_mₑ": 0.65, "electron_masses_by_direction_mₑ": {"at 2° from c": 0.51, "along b": 0.71, "at 2° from the normal to the bc plane": 0.83}, "electron_density_of_states_mass_mₑ": 0.67, "effective_density_of_conduction_states_at_300_K_per_cm3": 1.4e+19, "conduction_bottom_at": "zone-boundary point k = (0.5, 0, 0)", "distance_to_the_next_conduction_band_eV": 1.2, "hole_mass_mₑ": 0.71, "hole_masses_by_direction_mₑ": {"along b": 0.26, "at 4° from a": 3.0, "at 4° from the normal to the ab plane": 26}, "hole_density_of_states_mass_mₑ": 2.0, "effective_density_of_valence_states_at_300_K_per_cm3": 7e+19, "valence_top_at": "Γ", "distance_to_the_next_valence_band_eV": 0.26}, "ground_state": {"method": "r²SCAN+rVV10", "program": "dft", "energy_above_hull_meV_per_atom": 30, "magnetic_order": "none"}, "run_times": {"this_property": ["r²SCAN+rVV10 single point with band energies, 6 runs (14 atoms, 24 k-points): from 17 s (bands at 53 k-points) to 64 s (bands at 320 k-points) on 16 vCPUs, summing to 3.8 min.", "BoltzTraP2, band interpolation and Boltzmann transport (14 atoms, 3 bands, 749 irreducible k-points): 30 s on 4 vCPUs (AMD EPYC).", "Together these used 63 vCPU-minutes."]}}